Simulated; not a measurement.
{"formula": "Al2TiI2Br6", "space_group": "C2/m", "property": "band gap", "method": {"name": "HSE06, without phonons or spin–orbit coupling, but for the values that name the coupling", "program": "dft", "known_error": "In our tests on 44 magnetic insulators of 3d metals, HSE06 missed the measured gap, mostly an edge of absorption, by 0.7 eV on average, and was usually too wide."}, "notes": ["Whether the gap is direct is judged in the zone of the magnetic cell, which is twice as large as the crystal's primitive cell and folds its bands.", "Excitations within a partly filled d shell can absorb light far below this gap.", "That is with the moments along c, and is only an estimate, since a magnet's band edges may be other states in the two methods.", "The remaining notes are on the crystal's structure and ground state.", "r²SCAN+U+rVV10 can choose the wrong magnetic order, or give one to a crystal that really has none."], "caution": "The crystal's structure or ground state is in some doubt; see the notes after the results.", "values": {"band_gap_eV": 2.98, "gap_type": "direct", "least_direct_gap_eV": 2.98, "band_gap_with_spin_orbit_eV": 2.97, "sizes_of_the_largest_moments_within_atomic_spheres_μB": {"Ti": 1.62}}, "structure": {"cell": {"a": 13.709, "b": 8.237, "c": 6.617, "beta": 92.66}, "sites": [["Al", "4i", 0.1736, 0, 0.6354], ["Ti", "2a", 0, 0, 0], ["I", "4i", 0.1817, 0, 0.2505], ["Br", "4i", 0.3314, 0, 0.7547], ["Br", "8j", 0.083, 0.2197, 0.7519]], "relaxed_in": "r²SCAN+U+rVV10 (U = 1.4 eV on Ti)", "starting_structure": "a calculated one from the Open Quantum Materials Database"}, "ground_state": {"method": "r²SCAN+U+rVV10", "program": "dft", "energy_above_hull_meV_per_atom": 11, "band_gap_eV": 2.4, "band_gap_with_spin_orbit_eV": 2.39, "magnetic_order": "antiferromagnetic"}, "notes_on_the_results": {"notes": ["The gap with spin–orbit coupling is HSE06's, less the 0.01 eV that the coupling takes from the gap in r²SCAN+U+rVV10 on this structure.", "The remaining notes are on the crystal's structure and ground state.", "The crystal's relaxation moved far from the starting structure."]}, "run_times": {"this_property": ["HSE06 single point with band energies (22 atoms, 16 k-points, bands at 3 k-points, spin-polarised): 56 s on 32 vCPUs (Intel Xeon)."]}}